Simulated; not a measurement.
{"formula": "VCoNi2", "space_group": "P4/mmm", "property": "magnetocrystalline anisotropy and orbital moments", "method": {"name": "r²SCAN with spin–orbit coupling, in the projected form, by second variation, summed by tetrahedra", "program": "dft", "known_error": "On 20 ferromagnetic metals in our tests, given their measured structures and orders, it had the measured easy direction for 16 and the anisotropy constant within a factor of two for 10, but another order can reverse its sign. r²SCAN has no unique form for spins that can tilt. On 60 random magnets with small cells, in the DFT code but with smearing, older PAW data and coarser k-meshes, the spin–orbit part in its multicollinear form, which we trust less, differed from the projected form's by a median of 21%, and had the other sign for 6. In the projected form, second variation came within 10% of self-consistent runs for 56 of the 58 of those that had both."}, "notes": ["In the calculated order, spins are opposed in all of the Co–V pairs at 2.46 Å and in none of the Co–Co pairs at 3.48 Å. The real crystal's pattern can be another.", "The anisotropy is for 0 K, and includes the dipolar energy. We haven't tested the orbital moments against measurements.", "The remaining notes are on the crystal's structure and ground state.", "r²SCAN puts the magnetic metals Cr, Fe and Co too low in energy beside many of their compounds, so one that has been made can seem unstable, most of all where that element is among its competing phases.", "r²SCAN can give a metal moments that are too large, or that the real one lacks, and can choose the wrong order."], "structure": {"cell": {"a": 3.478, "c": 3.596}, "sites": [["V", "1a", 0, 0, 0], ["Co", "1c", 0.5, 0.5, 0], ["Ni", "2e", 0, 0.5, 0.5]], "relaxed_in": "r²SCAN", "starting_structure": "a calculated one from the Alexandria database"}, "values": {"anisotropy_constant_MJ_per_m3": 0.3, "anisotropy_energy_meV_per_magnetic_atom": 0.041, "easy_axis": "c", "direction_is_clear_of_the_k_point_error": true, "orbital_moments_μB": {"spins along c": {"V": -0.014, "Co": 0.04}, "spins along a": {"V": -0.007, "Co": 0.042}}}, "ground_state": {"method": "r²SCAN", "program": "dft", "energy_above_hull_meV_per_atom": 49, "magnetic_order": "ferrimagnetic", "kind_of_order_is_decided_in_this_method": false}, "notes_on_the_results": {"notes": ["Spin–orbit coupling is added to the collinear state by second variation. In r²SCAN the spin moments within atomic spheres are V 0.89, Co −1.03 μB. The magnetic atoms are taken to be those of V and Co.", "The easy axis is c. Spins at right angles to it, along a, cost 0.041 meV per magnetic atom more, so K = 0.298 MJ/m³, to within about 0.012 from the k-points and how they are summed.", "In meV per magnetic atom, the energy along a less that along c is made of +0.0311 from spin–orbit coupling in second variation with smearing, +0.0012 from removing the smearing and +0.0082 from the dipolar fields between the atoms (without a sample's shape). Half the change in each element's spin–orbit energy is V +0.0022, Co +0.0271, Ni −0.0001. That splits what two elements cause together equally between them, and would add up to the first part if second order were exact.", "Orbital moments are means over a site's atoms, projected on orthogonalised (Löwdin) atomic orbitals, in second variation, and positive where parallel to the atom's spin.", "The dipolar part is summed over the spin density of the run without spin–orbit coupling. It leaves out each atom's field on itself, taking an atom to be all the points that lie nearest to it. With touching spheres as the atoms, it would be +0.0084 meV per magnetic atom, in place of +0.0082.", "In its projected form, r²SCAN sees the spin density only along the direction that is being tested, so a tilt of the spins away from that direction has no exchange field.", "The finest k-mesh has 6,912 points. The directions' energies are summed on it by tetrahedra, which have no smearing but converge more slowly with the k-mesh. The density, the spin and orbital moments and the elements' shares have a Gaussian smearing of 0.1 eV. The PAW data and the cutoff, of 561 eV, are the defaults of the DFT code.", "The remaining notes are on the crystal's structure and ground state.", "Another structure of this formula, one built by analogy with a form of TaCoNi₂, in space group Amm2, lies 25 meV per atom below the crystal."]}, "run_times": {"this_property": ["r²SCAN single point (4 atoms, 864 k-points, spin-polarised): 16 s on 4 vCPUs (Intel Xeon).", "NumPy and SciPy, dipolar sum over the spin density: 2 s on 4 vCPUs (Intel Xeon).", "r²SCAN single point with force-theorem magnetic anisotropy, continued from the converged state (4 atoms, 864 k-points, 6,912-point k-mesh for the non-self-consistent bands, spin-polarised): 1.8 min on 4 vCPUs (Intel Xeon).", "Together these used 8.3 vCPU-minutes."]}}